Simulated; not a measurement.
{"formula": "USnTe4", "space_group": "Cmc2_1", "property": "magnetic ground state among collinear orders", "method": {"name": "r²SCAN+rVV10", "program": "dft", "known_error": "On compounds of Ce, Yb and the actinides in our tests, it told rightly whether a magnet has a net moment or is an antiferromagnet in 29 of 41, and gave moments to 30 of 43 that have no magnetic order. Its competing phases and elements may have used any of our builds. Put on one zero, their energies agreed within 0.13 meV per atom in nine of ten, but about one magnetic run in fifty ended in another state."}, "notes": ["The moments are spins alone, and a site's is that within a sphere whose radius is about 0.4 of its atom's shortest bond.", "A label such as Te1 counts that element's sites, in the structure's order.", "The values with spin–orbit coupling rest on a further run, with no atom moved and the spins started along c. All the others leave it out. A small change in an actinide's spin doesn't show that the coupling matters little.", "A partly filled 5f shell has several states in r²SCAN, and a calculation can end in one that is up to 0.1 eV per atom above the lowest, with another gap and another ranking of the magnetic orders.", "The moments on uranium are the spins alone, without the orbital moment, which opposes the spin and is usually as large or larger. The real moments on uranium, and their order, may be quite different, or they may vanish."], "caution": "Some of these results are doubtful; see the notes after them.", "structure": {"cell": {"a": 4.325, "b": 16.161, "c": 11.217}, "sites": [["U", "4a", 0, 0.0706, 0], ["Sn", "4a", 0, 0.3299, 0.1385], ["Te", "4a", 0, 0.0582, 0.7153], ["Te", "4a", 0, 0.2938, 0.4338], ["Te", "4a", 0, 0.359, 0.6793], ["Te", "4a", 0, 0.4409, 0.9248]], "relaxed_in": "r²SCAN+rVV10", "starting_structure": "a calculated one from the Alexandria database"}, "values": {"magnetic_order": "ferromagnetic", "kind_of_order_is_decided_in_this_method": false, "net_moment_μB_per_formula_unit": 2.0, "magnetisation_T": 0.12, "site_moments_μB": {"U": 2.14, "Te1": -0.04, "Te2": -0.06, "Te3": -0.05, "Te4": -0.07}, "with_spin_orbit": {"sizes_of_spin_moments_μB": {"U": 2.0}, "net_spin_moment_μB_per_formula_unit": 1.91}, "without_it_on_the_same_k_points": {"sizes_of_spin_moments_μB": {"U": 2.14}, "net_spin_moment_μB_per_formula_unit": 2.0}, "list_of_orders": [{"order": "parallel spins", "energy_meV_per_magnetic_atom": 0}, {"order": "spins opposed in none of the U–U pairs at 4.33 Å, none at 6.05 Å and all at 8.35 Å", "energy_meV_per_magnetic_atom": 0.5}, {"order": "spins opposed in none of the U–U pairs at 4.33 Å, half at 6.05 Å and half at 8.35 Å", "energy_meV_per_magnetic_atom": 1.7}, {"order": "spins opposed in none of the U–U pairs at 4.33 Å, all at 6.05 Å and none at 8.35 Å", "energy_meV_per_magnetic_atom": 2.8}]}, "ground_state": {"method": "r²SCAN+rVV10", "program": "dft", "energy_above_hull_meV_per_atom": 25}, "notes_on_the_results": {"notes": ["By their coarse meshes of k-points, the list's energies can be several meV off.", "The magnetic order is undecided, since the lowest states are too close to rank with confidence. One of them has opposed spins and no net moment, and the values are for another. The pairs that Te bridges at over 140° are U–Te–U at 6.05 Å (143°).", "This is the lowest state found from ten collinear starts. The list's distances and energies, per U, are from rougher runs with fewer k-points, on the structure relaxed from parallel spins. With the full k-points, and relaxed only where that promised a gain, the best other state lies 0.4 meV per U higher. In the rougher runs, an opposed order at +2.8 meV per U has a gap in r²SCAN+rVV10 that is 0.12 eV wider than parallel spins'. The list leaves out further states, from +3.2 up.", "In r²SCAN+rVV10, a gap as narrow as this crystal's is often half the real one, or less."]}}